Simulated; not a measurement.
{"formula": "HgFeF6", "space_group": "P-1", "property": "effective masses", "method": {"name": "r²SCAN+U without spin–orbit coupling or phonons, as the bare bands' conductivity masses, averaged over each edge's carriers at 300 K", "program": "The DFT code and BoltzTraP2 26.3.1", "known_error": "We have no test on magnets, whose masses depend strongly on the functional and the U."}, "notes": ["A carrier's mass is the harmonic mean over directions.", "The distance to the next band is the least at one k-point, among the states within 0.1 eV of the edge.", "Spin–orbit coupling on its heavy atoms can change the masses markedly.", "The moments are held in their order, which a real crystal may have lost at 300 K. Another order, even of nearly the same energy, can halve or double a heavy mass.", "These masses can depend strongly on the U, and with the same U two codes differed by a quarter in one of our tests. Real carriers in such a crystal may hop as small polarons, which are left out.", "The remaining notes are on the crystal's structure and ground state.", "In our tests on five chlorides and bromides, the gap in r²SCAN with a U was up to 1.5 eV too narrow. We have tested no fluoride, whose gap may be several eV too narrow.", "r²SCAN+U can choose the wrong magnetic order, or give one to a crystal that really has none.", "With a U, an order of the d orbitals can distort a crystal far more than it really does."], "caution": "Some of these results are doubtful; see the notes after them.", "values": {"electron_mass_mₑ": 2.9, "electron_masses_by_direction_mₑ": {"at 8° from [11−1]": 1.7, "at 16° from [1−1−1]": 2.6, "at 9° from [1−11]": 27}, "electron_density_of_states_mass_mₑ": 3.9, "effective_density_of_conduction_states_at_300_K_per_cm3": 1.9e+20, "distance_to_the_next_conduction_band_of_its_spin_eV": 1.52, "hole_mass_mₑ": 3.0, "hole_masses_by_direction_mₑ": {"at 7° from [1−11]": 1.3, "at 14° from [11−1]": 5.2, "at 8° from [1−1−1]": 36}, "hole_density_of_states_mass_mₑ": 5.7, "effective_density_of_valence_states_at_300_K_per_cm3": 3.5e+20, "distance_to_the_next_valence_band_of_its_spin_eV": 0.37}, "structure": {"cell": {"a": 5.093, "b": 5.155, "c": 5.489, "alpha": 65.54, "beta": 67.44, "gamma": 61.76}, "sites": [["Hg", "1a", 0, 0, 0], ["Fe", "1h", 0.5, 0.5, 0.5], ["F", "2i", 0.1555, 0.4414, 0.7154], ["F", "2i", 0.2611, 0.8935, 0.2634], ["F", "2i", 0.466, 0.7044, 0.7114]], "relaxed_in": "r²SCAN+U (U = 2.5 eV on Fe)", "starting_structure": "a calculated one, made by putting other elements into a structure from the Materials Project or the Crystallography Open Database and relaxing it with the learned potential PET-OMat"}, "ground_state": {"method": "r²SCAN+U", "program": "dft", "energy_above_hull_meV_per_atom": 28, "magnetic_order": "antiferromagnetic", "kind_of_order_is_decided_in_this_method": false}, "notes_on_the_results": {"notes": ["The gap of these bands, 0.92 eV, is well under HSE06's, 2.22, but HSE06 can overstate the gaps of such compounds, so either may be the nearer.", "The magnetic cell is twice as large as the crystal's primitive cell. That folds the bands, so the next band can be the same one, brought from another wavevector.", "The remaining notes are on the crystal's structure and ground state.", "The crystal's relaxation began in space group R-3 with 8 atoms in the primitive cell, and didn't keep that symmetry.", "The magnetic order is undecided, since the lowest states are too close to rank with confidence.", "The gap depends on the order: in r²SCAN+U and on the same k-points, another state, with a net moment of 4.0 μB per formula unit, has a gap that is 0.31 eV narrower.", "Against the structure on which the magnetic orders were first compared, the lowest one's relaxation strains the crystal by up to 5.4% and shifts atoms by up to 0.17 Å."]}, "run_times": {"this_property": ["r²SCAN+U single point with band energies, 6 runs (16 atoms, 192 k-points, spin-polarised): from 10 s (bands at 1 k-point) to 44 s (bands at 320 k-points) on 16 vCPUs (AMD EPYC), summing to 2.8 min.", "BoltzTraP2, band interpolation and Boltzmann transport (16 atoms, 6 bands, 642 irreducible k-points): 8 s on 4 vCPUs (AMD EPYC).", "Together these used 46 vCPU-minutes."]}}